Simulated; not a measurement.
{"formula": "YSnO2N", "space_group": "P6_3cm", "property": "band gap", "method": {"name": "HSE06, without phonons or spin–orbit coupling, but for the values that name the coupling", "program": "dft", "known_error": "In our tests on 150 semiconductors to which it gave 1 to 4 eV, HSE06 missed the measured gap by 0.3 eV on average, and was up to about 1 eV too narrow in ionic ones."}, "notes": ["The change that spin–orbit coupling makes to the gap is from HSE06 made self-consistent with it."], "values": {"band_gap_eV": 3.17, "gap_type": "indirect", "valence_top_at": "M", "conduction_bottom_at": "Γ", "least_direct_gap_eV": 3.21, "least_direct_gap_at": "Γ", "band_gap_with_spin_orbit_eV": 3.17, "least_direct_gap_with_spin_orbit_eV": 3.21}, "structure": {"cell": {"a": 6.196, "c": 12.369}, "sites": [["Y", "2a", 0, 0, 0], ["Y", "4b", "1/3", "2/3", 0.0381], ["Sn", "6c", 0.3335, 0, 0.2718], ["O", "6c", 0.3048, 0, 0.102], ["O", "6c", 0.3626, 0, 0.4396], ["N", "2a", 0, 0, 0.2996], ["N", "4b", "1/3", "2/3", 0.2469]], "relaxed_in": "r²SCAN", "starting_structure": "a calculated one from the Open Quantum Materials Database"}, "ground_state": {"method": "r²SCAN", "program": "dft", "energy_above_hull_meV_per_atom": 31, "band_gap_eV": 2.29, "band_gap_with_spin_orbit_eV": 2.29, "magnetic_order": "none"}, "run_times": {"this_property": ["HSE06 single point with band energies, 2 runs (30 atoms): 24 s (18 k-points, bands at 1 k-point) and 57 s (32 k-points, bands at 2 k-points) on 16 vCPUs (AMD EPYC).", "HSE06+SOC single point with band energies (30 atoms, 18 k-points, bands at 1 k-point): 4.8 min on 32 vCPUs (Intel Xeon).", "Together these used 2.9 vCPU-hours."]}}